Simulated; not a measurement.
{"formula": "Hf2Cr3Co", "space_group": "C2/m", "property": "electric field gradients and quadrupole couplings", "method": {"name": "r²SCAN", "program": "dft", "known_error": "In our tests on 74 crystals, none a known magnet or with a U, 83 quadrupole couplings lay typically 10% from the measured ones, but small ones can be far off, and in four salts with nearly degenerate d orbitals Fe's Mössbauer splittings were mostly 1.6 to 3 times too large."}, "notes": ["The gradients are for atoms at rest. Vzz is the tensor's principal value of largest size. A coupling is the size of eQVzz/h, for the isotope's tabulated quadrupole moment Q (Stone, IAEA, INDC(NDS)-0833, 2021). A site's number counts its element's sites in the structure's order.", "Spin–orbit coupling is left out, which can move the gradients at and beside Hf. In our tests it moved some heavy elements' by next to nothing, and Bi's in Bi₂Se₃ by over half.", "The gradients are those of the magnetic state, whose order, uneven filling of the orbitals or slight distortion can give a site a gradient or an asymmetry that the structure's symmetry forbids. Where it makes a site's atoms differ, the largest is given. An NQR line leaves out the hyperfine field of that order, which would split it.", "The remaining notes are on the crystal's structure and ground state.", "r²SCAN puts the magnetic metals Cr, Fe and Co too low in energy beside many of their compounds, so one that has been made can seem unstable, most of all where that element is among its competing phases.", "r²SCAN can give a metal moments that are too large, or that the real one lacks, and can choose the wrong order."], "caution": "Some of these results are doubtful; see the notes after them.", "structure": {"cell": {"a": 8.332, "b": 5.23, "c": 5.034, "beta": 123.98}, "sites": [["Hf", "4i", 0.3712, 0, 0.6234], ["Cr", "2a", 0, 0, 0], ["Cr", "4e", 0.25, 0.25, 0], ["Co", "2c", 0, 0, 0.5]], "relaxed_in": "r²SCAN", "starting_structure": "a calculated one from the Alexandria database"}, "values": {"sites": {"Hf": {"Vzz_1e21_V_per_m2": -5.79, "asymmetry": 0.16, "isotope": "177Hf", "quadrupole_coupling_size_MHz": 472, "highest_NQR_line_MHz": 101}, "Cr1": {"Vzz_1e21_V_per_m2": -1.5, "asymmetry": 1.0, "isotope": "53Cr", "quadrupole_coupling_size_MHz": 5.42, "highest_NQR_line_MHz": 3.13}, "Cr2": {"Vzz_1e21_V_per_m2": -2.35, "asymmetry": 0.49, "isotope": "53Cr", "quadrupole_coupling_size_MHz": 8.53, "highest_NQR_line_MHz": 4.43}, "Co": {"Vzz_1e21_V_per_m2": -6.06, "asymmetry": 0.31, "Vzz_axis": "at 62° to its shortest bond (to Cr)", "isotope": "59Co", "quadrupole_coupling_size_MHz": 61.5, "highest_NQR_line_MHz": 13.1}}}, "ground_state": {"method": "r²SCAN", "program": "dft", "energy_above_hull_meV_per_atom": 128, "magnetic_order": "ferrimagnetic"}, "notes_on_the_results": {"notes": ["By Löwdin's projections, Co's d orbitals hold 7.79 electrons, and dxy + dx²−y² − (dxz + dyz)/2 − dz² is −0.13, with z along the axis of Vzz. These counts move charge from anions to cations, so they compare only between sites with like neighbours, and to about 0.03 electron. A positive imbalance makes Vzz more positive, but uneven p orbitals, which aren't counted, often outweigh it.", "At Hf, Cr1 and Cr2, a coarser mesh of k-points may change the gradient by up to a quarter, or by 0.04 × 10²¹ V/m² where it is small.", "Where the asymmetry is near 1, Vzz's sign and axis say little.", "The remaining notes are on the crystal's structure and ground state.", "The crystal's relaxation began in space group R-3m with 6 atoms in the primitive cell, and didn't keep that symmetry."]}, "run_times": {"this_property": ["r²SCAN single point with electric field gradients, 2 runs (6 atoms, spin-polarised): 1.8 min (13×13×13 k-mesh) and 3.1 min (4,352 k-points) on 16 vCPUs (AMD EPYC).", "r²SCAN single point (6 atoms, 10×10×10 k-mesh, spin-polarised): 57 s on 16 vCPUs (AMD EPYC).", "Together these used 93 vCPU-minutes."]}}